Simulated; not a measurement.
{"material": "Cr₃Ge on diamond(111)", "family": "contacts to diamond", "design": {"semiconductor": "diamond", "face": "(111)", "contact": "Cr3Ge", "termination": null}, "name": "Cr₃Ge on diamond(111)", "semiconductor": "diamond", "semiconductor_face": "(111)", "contact": "Cr3Ge", "contact_structure": "A15", "contact_space_group": "Pm-3n", "spin": "none, so any magnetic order is left out", "terminating_element": null, "segregated_element": null, "method": "Periodic cells of alternating semiconductor and contact, each with two interfaces and its own orientation of the contact, which takes the strain. The learned potential PET-MAD chose each cell's endings and arrangement. Our DFT code then relaxed all but the semiconductor's middle in r²SCAN (PAW, 480 eV). A barrier joins r²SCAN's Fermi level to the bulk's HSE06 band edges through the electrostatic potential in that middle, with spin–orbit coupling in the valence edge. It and the interface energy are means of the cell's two interfaces. The interface energy is against the bulk semiconductor and the strained contact, whose strain energy is the learned potential's, at the chemical potentials given, which are in the middle of any range that is left free, and against the pure element for any added atoms. That with no reservoir has each cell at the potentials that favour it least, of those that the two crystals allow. A relaxation has settled once its forces are under 0.12 eV/Å and the next step promises under 0.03 eV, or once they are under 0.35 eV/Å and two steps have gained under 0.03 eV.", "check_against_measurements": {"summary": "This method failed its comparison with measurements on such contacts. Against published hole barriers of 38 contacts on bare or terminated diamond, it was 0.62 eV off (root mean square), and 0.31 eV too high on average. The difference between two contacts or terminations was 0.66 eV off, which ties with the 0.67 eV of predicting none. Compounds and interface energies are unchecked. That comparison came before terminated faces were made to keep their order, and a rerun of most of those cases was no better. The calculated gap is 5.30 eV, against a measured 5.47 (as quoted by Baumann and Nemanich, Journal of Applied Physics 83, 2072, 1998). So these values are this method's, and aren't known to be a real contact's.", "properties": {}}, "notes": ["every interface is clean and at 0 K; the search lets the outer 3 to 4 Å of each crystal mix, which for a reactive metal can take up most or all of the contact, as that may be only 11 Å thick", "the search is short and can miss the lowest arrangement, and the barriers have no image lowering or band bending", "the k-mesh is shifted to leave out the zone's centre, so states at a band's very edge aren't sampled; a negative barrier means that the Fermi level lies in the band, and its size is rough", "VASP supplied the band edges' small steps from the k-mesh to the true extrema, and the spin–orbit shift"], "electron_barrier_eV": 3.82, "hole_barrier_eV": 1.48, "hse06_band_gap_eV": 5.3, "interface_energy_J_per_m2": 3.85, "interface_energy_with_no_reservoir_J_per_m2": 3.89, "values_are": "means over the cells", "cells_without_a_result": 0, "barrier_standard_error_eV": 0.07, "barrier_standard_error_is": "from the 0.14 eV by which such a contact's cells usually scatter", "chemical_potentials_against_the_elements_eV": {"C": 0.0, "Cr": -0.07, "Ge": -0.22}, "cells": [{"contact_face": "(210)", "contact_strains_percent": [-0.9, -4.1], "area_angstrom2": 43.9, "formula": "C160Cr36Ge11", "electron_barrier_eV": 3.73, "hole_barrier_eV": 1.57, "interface_energy_J_per_m2": 3.72, "k_mesh": [6, 4, 1], "largest_force_eV_per_angstrom": 0.345, "relaxation_settled": true, "thickest_mixed_layer_angstrom": 0.0, "contact_atoms": 47, "contact_atoms_over_3.6_angstrom_from_the_semiconductors": 29, "structure_from_the_learned_potential": {"lattice_angstrom": [[0.0, 4.361, 0.0], [-10.071, 0.0, 0.0], [-0.615, 1.557, 33.203]], "species": ["Cr", "Cr", "Cr", "Cr", "Cr", "Ge", "Cr", "Ge", "Ge", "Cr", "Cr", "Cr", "Cr", "Cr", "Cr", "C", "C", "C", "C", "C", "C", "C", "C", "C", "C", "C", "C", "C", "C", "C", "C", "C", "C", "C", "C", "C", "C", "C", "C", "C", "C", "C", "C", "C", "C", "C", "C", "C", "C", "C", "C", "C", "C", "C", "C", "C", "C", "C", "C", "C", "C", "C", "C", "C", "C", "C", "C", "C", "C", "C", "C", "C", "C", "C", "C", "C", "C", "C", "C", "C", "C", "C", "C", "C", "C", "C", "C", "C", "C", "C", "C", "C", "C", "C", "C", "C", "C", "C", "C", "C", "C", "C", "C", "C", "C", "C", "C", "C", "C", "C", "C", "C", "C", "C", "C", "C", "C", "C", "C", "C", "C", "C", "C", "C", "C", "C", "C", "C", "C", "C", "C", "C", "C", "C", "C", "C", "C", "C", "C", "C", "C", "C", "C", "C", "C", "C", "C", "C", "C", "C", "C", "C", "C", "C", "C", "C", "C", "C", "C", "C", "C", "C", "C", "C", "C", "C", "C", "C", "C", "C", "C", "C", "C", "C", "C", "Cr", "Cr", "Cr", "Cr", "Cr", "Cr", "Ge", "Ge", "Cr", "Ge", "Cr", "Cr", "Cr", "Cr", "Cr", "Ge", "Cr", "Cr", "Ge", "Cr", "Cr", "Cr", "Cr", "Ge", "Cr", "Cr", "Ge", "Cr", "Cr", "Cr", "Cr", "Ge"], "cartesian_positions_angstrom": [[-9.733, 0.667, -15.095], [-6.369, 2.825, -14.558], [-3.578, 3.984, -14.599], [-3.594, 1.738, -14.571], [-1.3, 2.868, -14.535], [-8.842, 2.846, -14.365], [-7.646, 0.668, -14.07], [-1.51, 0.704, -13.298], [-4.871, 2.917, -12.787], [-9.028, 0.807, -12.361], [-7.425, 2.911, -12.276], [-0.147, 2.962, -12.231], [-6.233, 0.777, -12.207], [-2.518, 2.906, -12.224], [-3.758, 0.706, -12.136], [-8.821, 2.169, -10.565], [-7.539, -0.005, -10.551], [-0.006, 4.347, -10.549], [-1.252, 2.197, -10.533], [-2.528, 4.346, -10.521], [-6.298, 2.18, -10.52], [-3.758, 2.166, -10.506], [-5.022, 0.009, -10.502], [-1.264, 0.729, -10.077], [-8.808, 0.709, -10.064], [-7.558, 2.897, -10.051], [-5.029, 2.904, -10.041], [-10.065, 2.913, -10.039], [-6.29, 0.727, -10.023], [-2.512, 2.9, -10.016], [-3.768, 0.721, -10.001], [-1.262, 0.723, -8.492], [-8.817, 0.732, -8.489], [-5.035, 2.91, -8.476], [-10.071, 2.912, -8.476], [-7.558, 2.91, -8.479], [-2.519, 2.905, -8.461], [-6.298, 0.728, -8.463], [-3.777, 0.728, -8.448], [-10.076, 1.456, -7.983], [-1.261, 3.633, -7.966], [-8.812, 3.638, -7.973], [-7.559, 1.456, -7.974], [-6.296, 3.633, -7.967], [-5.039, 1.459, -7.955], [-2.513, 1.453, -7.957], [-3.775, 3.631, -7.954], [-1.257, 3.631, -6.418], [-0.001, 1.453, -6.433], [-7.556, 1.45, -6.427], [-3.771, 3.629, -6.411], [-6.298, 3.635, -6.42], [-8.816, 3.638, -6.423], [-5.037, 1.449, -6.412], [-2.518, 1.451, -6.414], [-10.073, 0.004, -5.907], [-8.813, 2.18, -5.919], [-1.258, 2.175, -5.908], [-2.513, 0.001, -5.903], [-6.298, 2.179, -5.91], [-5.035, -0.006, -5.906], [-7.557, -0.0, -5.908], [-3.778, 2.176, -5.9], [-10.07, -0.0, -4.366], [-1.258, 2.185, -4.364], [-2.516, 0.002, -4.364], [-6.296, 2.176, -4.368], [-8.81, 2.183, -4.375], [-7.555, 4.36, -4.365], [-5.035, -0.004, -4.368], [-3.776, 2.18, -4.361], [-3.779, 0.725, -3.85], [-5.039, 2.904, -3.853], [-1.256, 0.73, -3.853], [-2.518, 2.908, -3.851], [-8.814, 0.732, -3.853], [0.005, 2.906, -3.855], [-6.293, 0.723, -3.851], [-7.552, 2.905, -3.854], [-3.777, 0.727, -2.313], [-5.036, 2.907, -2.313], [-1.259, 0.727, -2.313], [-2.518, 2.907, -2.313], [-8.812, 0.727, -2.313], [0.0, 2.907, -2.313], [-6.294, 0.727, -2.313], [-7.553, 2.907, -2.313], [-2.518, 1.454, -1.799], [-3.777, 3.634, -1.799], [0.0, 1.454, -1.799], [-1.259, 3.634, -1.799], [-7.553, 1.454, -1.799], [-8.812, 3.634, -1.799], [-5.036, 1.454, -1.799], [-6.294, 3.634, -1.799], [-2.518, 1.454, -0.257], [-3.777, 3.634, -0.257], [0.0, 1.454, -0.257], [-1.259, 3.634, -0.257], [-7.553, 1.454, -0.257], [-8.812, 3.634, -0.257], [-5.036, 1.454, -0.257], [-6.294, 3.634, -0.257], [-1.259, 2.18, 0.257], [-2.518, 4.361, 0.257], [-8.812, 2.18, 0.257], [0.0, 4.361, 0.257], [-6.294, 2.18, 0.257], [-7.553, 4.361, 0.257], [-3.777, 2.18, 0.257], [-5.036, 4.361, 0.257], [-1.259, 2.18, 1.799], [-2.518, 4.361, 1.799], [-8.812, 2.18, 1.799], [0.0, 4.361, 1.799], [-6.294, 2.18, 1.799], [-7.553, 4.361, 1.799], [-3.777, 2.18, 1.799], [-5.036, 4.361, 1.799], [0.0, 2.907, 2.313], [-1.259, 0.727, 2.313], [-7.553, 2.907, 2.313], [-8.812, 0.727, 2.313], [-5.036, 2.907, 2.313], [-6.294, 0.727, 2.313], [-2.518, 2.907, 2.313], [-3.777, 0.727, 2.313], [-0.003, 2.912, 3.856], [-1.254, 0.725, 3.857], [-7.553, 2.916, 3.852], [-8.812, 0.735, 3.854], [-5.037, 2.906, 3.851], [-6.297, 0.732, 3.852], [-2.516, 2.902, 3.856], [-3.775, 0.725, 3.854], [-5.035, 1.452, 4.362], [-7.556, 1.465, 4.36], [-6.292, 3.64, 4.358], [-8.815, 3.638, 4.359], [-3.776, 3.631, 4.362], [-2.514, 1.448, 4.367], [0.001, 1.461, 4.371], [-1.262, 3.632, 4.368], [-5.034, 1.461, 5.904], [-6.293, 3.642, 5.9], [-7.562, 1.459, 5.905], [-8.815, 3.635, 5.909], [-3.791, 3.639, 5.907], [-2.525, 1.439, 5.914], [-0.007, 1.452, 5.925], [-1.264, 3.629, 5.918], [-6.298, 2.187, 6.392], [-7.554, 4.364, 6.399], [-3.772, 2.186, 6.407], [-2.522, -0.015, 6.418], [-0.005, 4.357, 6.414], [-5.041, 0.013, 6.423], [-1.271, 2.174, 6.426], [-8.82, 2.182, 6.432], [-6.293, 2.186, 7.946], [-7.554, 0.0, 7.959], [-3.781, 2.174, 7.97], [0.0, 4.36, 7.98], [-5.044, 0.001, 7.99], [-2.517, 0.003, 7.995], [-1.263, 2.19, 8.005], [-8.812, 2.182, 8.021], [-5.042, 2.895, 8.451], [-6.313, 0.742, 8.446], [-3.773, 0.723, 8.468], [-7.538, 2.913, 8.46], [-10.074, 2.926, 8.482], [-8.81, 0.709, 8.473], [-2.532, 2.905, 8.492], [-1.251, 0.729, 8.504], [-6.307, 2.195, 10.08], [-7.544, 4.354, 10.168], [-9.918, 4.3, 10.167], [-3.836, 2.128, 10.156], [-2.64, -0.004, 10.22], [-1.035, 2.097, 10.316], [-5.192, 4.349, 10.734], [-8.558, 2.192, 11.242], [-2.416, 2.226, 12.018], [-1.218, 0.05, 12.311], [-8.764, 0.025, 12.48], [-6.471, 1.155, 12.52], [-6.485, 3.268, 12.545], [-3.692, 0.064, 12.502], [-0.33, 2.227, 13.045], [-4.39, 2.236, 13.501], [-8.382, 2.222, 13.963], [-9.888, 0.046, 14.484], [-7.365, 0.045, 14.62], [-2.296, 1.141, 14.514], [-2.294, 3.321, 14.513], [-4.848, 0.051, 14.523], [-6.347, 2.222, 15.095], [-0.302, 2.228, 15.577], [-4.334, 2.228, 16.055], [-5.83, 0.036, 16.627], [-3.314, 0.047, 16.531], [-8.384, 1.129, 16.64], [-8.381, 3.312, 16.639], [-0.789, 0.047, 16.668], [-2.298, 2.23, 17.186], [-6.287, 2.212, 17.65]]}, "structure_relaxed_in_r2scan": {"lattice_angstrom": [[0.0, 4.361, 0.0], [-10.071, 0.0, 0.0], [-0.7, 1.615, 33.182]], "species": ["Cr", "Cr", "Cr", "Cr", "Cr", "Ge", "Cr", "Ge", "Ge", "Cr", "Cr", "Cr", "Cr", "Cr", "Cr", "C", "C", "C", "C", "C", "C", "C", "C", "C", "C", "C", "C", "C", "C", "C", "C", "C", "C", "C", "C", "C", "C", "C", "C", "C", "C", "C", "C", "C", "C", "C", "C", "C", "C", "C", "C", "C", "C", "C", "C", "C", "C", "C", "C", "C", "C", "C", "C", "C", "C", "C", "C", "C", "C", "C", "C", "C", "C", "C", "C", "C", "C", "C", "C", "C", "C", "C", "C", "C", "C", "C", "C", "C", "C", "C", "C", "C", "C", "C", "C", "C", "C", "C", "C", "C", "C", "C", "C", "C", "C", "C", "C", "C", "C", "C", "C", "C", "C", "C", "C", "C", "C", "C", "C", "C", "C", "C", "C", "C", "C", "C", "C", "C", "C", "C", "C", "C", "C", "C", "C", "C", "C", "C", "C", "C", "C", "C", "C", "C", "C", "C", "C", "C", "C", "C", "C", "C", "C", "C", "C", "C", "C", "C", "C", "C", "C", "C", "C", "C", "C", "C", "C", "C", "C", "C", "C", "C", "C", "C", "C", "Cr", "Cr", "Cr", "Cr", "Cr", "Cr", "Ge", "Ge", "Cr", "Ge", "Cr", "Cr", "Cr", "Cr", "Cr", "Ge", "Cr", "Cr", "Ge", "Cr", "Cr", "Cr", "Cr", "Ge", "Cr", "Cr", "Ge", "Cr", "Cr", "Cr", "Cr", "Ge"], "cartesian_positions_angstrom": [[-9.687, 0.637, -15.078], [-6.347, 2.8, -14.567], [-3.57, 3.98, -14.581], [-3.6, 1.72, -14.55], [-1.27, 2.852, -14.547], [-8.831, 2.807, -14.359], [-7.598, 0.631, -14.089], [-1.452, 0.689, -13.319], [-4.881, 2.926, -12.778], [-9.01, 0.793, -12.352], [-7.45, 2.925, -12.292], [-0.157, 2.975, -12.257], [-6.188, 0.791, -12.253], [-2.503, 2.931, -12.26], [-3.764, 0.707, -12.192], [-8.82, 2.173, -10.584], [-7.544, 0.003, -10.577], [-0.004, 4.341, -10.562], [-1.262, 2.205, -10.552], [-2.534, 4.347, -10.538], [-6.298, 2.173, -10.539], [-3.758, 2.173, -10.516], [-5.026, 0.015, -10.515], [-1.264, 0.73, -10.109], [-8.816, 0.716, -10.062], [-7.552, 2.907, -10.053], [-5.032, 2.908, -10.061], [-10.07, 2.908, -10.029], [-6.291, 0.725, -10.02], [-2.516, 2.907, -10.004], [-3.772, 0.728, -9.998], [-1.259, 0.733, -8.508], [-8.812, 0.721, -8.489], [-5.037, 2.909, -8.487], [-10.07, 2.901, -8.478], [-7.56, 2.907, -8.486], [-2.516, 2.911, -8.456], [-6.299, 0.722, -8.467], [-3.777, 0.73, -8.457], [-10.07, 1.448, -7.98], [-1.254, 3.643, -7.975], [-8.815, 3.629, -7.974], [-7.558, 1.452, -7.978], [-6.298, 3.628, -7.969], [-5.04, 1.457, -7.966], [-2.513, 1.453, -7.964], [-3.781, 3.637, -7.96], [-1.26, 3.641, -6.429], [-0.003, 1.447, -6.428], [-7.557, 1.45, -6.434], [-3.781, 3.636, -6.42], [-6.296, 3.631, -6.422], [-8.809, 3.635, -6.428], [-5.041, 1.46, -6.426], [-2.516, 1.455, -6.421], [-10.068, -0.004, -5.914], [-8.812, 2.178, -5.924], [-1.257, 2.185, -5.916], [-2.518, 0.002, -5.911], [-6.302, 2.177, -5.913], [-5.039, 0.006, -5.912], [-7.554, 0.0, -5.912], [-3.78, 2.182, -5.914], [-10.07, 0.003, -4.371], [-1.256, 2.182, -4.372], [-2.521, 0.002, -4.37], [-6.298, 2.186, -4.372], [-8.815, 2.183, -4.38], [-7.552, 4.362, -4.369], [-5.039, 0.003, -4.369], [-3.778, 2.184, -4.373], [-3.779, 0.731, -3.854], [-5.038, 2.909, -3.854], [-1.26, 0.728, -3.854], [-2.517, 2.908, -3.855], [-8.811, 0.731, -3.856], [0.001, 2.91, -3.854], [-6.296, 0.734, -3.854], [-7.558, 2.908, -3.854], [-3.777, 0.727, -2.313], [-5.036, 2.907, -2.313], [-1.259, 0.727, -2.313], [-2.518, 2.907, -2.313], [-8.812, 0.727, -2.313], [0.0, 2.907, -2.313], [-6.294, 0.727, -2.313], [-7.553, 2.907, -2.313], [-2.518, 1.454, -1.799], [-3.777, 3.634, -1.799], [0.0, 1.454, -1.799], [-1.259, 3.634, -1.799], [-7.553, 1.454, -1.799], [-8.812, 3.634, -1.799], [-5.036, 1.454, -1.799], [-6.294, 3.634, -1.799], [-2.518, 1.454, -0.257], [-3.777, 3.634, -0.257], [0.0, 1.454, -0.257], [-1.259, 3.634, -0.257], [-7.553, 1.454, -0.257], [-8.812, 3.634, -0.257], [-5.036, 1.454, -0.257], [-6.294, 3.634, -0.257], [-1.259, 2.18, 0.257], [-2.518, 4.361, 0.257], [-8.812, 2.18, 0.257], [0.0, 4.361, 0.257], [-6.294, 2.18, 0.257], [-7.553, 4.361, 0.257], [-3.777, 2.18, 0.257], [-5.036, 4.361, 0.257], [-1.259, 2.18, 1.799], [-2.518, 4.361, 1.799], [-8.812, 2.18, 1.799], [0.0, 4.361, 1.799], [-6.294, 2.18, 1.799], [-7.553, 4.361, 1.799], [-3.777, 2.18, 1.799], [-5.036, 4.361, 1.799], [0.0, 2.907, 2.313], [-1.259, 0.727, 2.313], [-7.553, 2.907, 2.313], [-8.812, 0.727, 2.313], [-5.036, 2.907, 2.313], [-6.294, 0.727, 2.313], [-2.518, 2.907, 2.313], [-3.777, 0.727, 2.313], [0.002, 2.902, 3.854], [-1.254, 0.726, 3.858], [-7.549, 2.911, 3.855], [-8.811, 0.728, 3.855], [-5.035, 2.912, 3.854], [-6.292, 0.738, 3.854], [-2.515, 2.908, 3.858], [-3.772, 0.735, 3.854], [-5.03, 1.458, 4.366], [-7.557, 1.458, 4.362], [-6.29, 3.646, 4.364], [-8.814, 3.632, 4.364], [-3.774, 3.641, 4.364], [-2.509, 1.453, 4.365], [0.003, 1.452, 4.372], [-1.254, 3.631, 4.367], [-5.036, 1.46, 5.907], [-6.294, 3.644, 5.903], [-7.555, 1.457, 5.901], [-8.814, 3.628, 5.912], [-3.777, 3.637, 5.912], [-2.516, 1.451, 5.909], [0.002, 1.447, 5.922], [-1.265, 3.623, 5.914], [-6.299, 2.188, 6.392], [-7.558, 4.365, 6.398], [-3.769, 2.181, 6.407], [-2.512, -0.0, 6.422], [-0.009, 4.353, 6.412], [-5.034, 0.007, 6.424], [-1.258, 2.17, 6.426], [-8.812, 2.175, 6.437], [-6.296, 2.18, 7.935], [-7.556, -0.005, 7.944], [-3.775, 2.18, 7.959], [-0.0, 4.353, 7.965], [-5.041, -0.005, 7.999], [-2.517, 0.006, 7.99], [-1.263, 2.193, 7.999], [-8.808, 2.18, 8.039], [-5.041, 2.887, 8.454], [-6.315, 0.734, 8.452], [-3.777, 0.732, 8.478], [-7.536, 2.915, 8.476], [-10.071, 2.921, 8.5], [-8.809, 0.705, 8.486], [-2.529, 2.911, 8.517], [-1.247, 0.736, 8.52], [-6.306, 2.197, 10.129], [-7.569, 4.334, 10.198], [-9.913, 4.292, 10.193], [-3.881, 2.117, 10.193], [-2.62, -0.02, 10.23], [-1.06, 2.112, 10.29], [-5.19, 4.342, 10.714], [-8.618, 2.213, 11.256], [-2.469, 2.269, 12.026], [-1.237, 0.091, 12.297], [-8.798, 0.049, 12.486], [-6.47, 1.181, 12.489], [-6.497, 3.28, 12.517], [-3.721, 0.096, 12.502], [-0.381, 2.26, 13.016], [-4.436, 2.267, 13.483], [-8.417, 2.249, 13.935], [-9.947, 0.072, 14.476], [-7.415, 0.074, 14.582], [-2.353, 1.18, 14.507], [-2.351, 3.364, 14.5], [-4.888, 0.081, 14.52], [-6.405, 2.253, 15.076], [-0.348, 2.256, 15.56], [-4.362, 2.259, 16.044], [-5.878, 0.071, 16.599], [-3.352, 0.077, 16.538], [-8.416, 1.148, 16.62], [-8.414, 3.332, 16.613], [-0.82, 0.08, 16.644], [-2.35, 2.264, 17.185], [-6.331, 2.246, 17.637]]}}, {"contact_face": "(111)", "contact_strains_percent": [3.6, 3.6], "area_angstrom2": 38.4, "formula": "C140Cr32Ge9", "electron_barrier_eV": 3.81, "hole_barrier_eV": 1.49, "interface_energy_J_per_m2": 3.91, "k_mesh": [6, 6, 1], "largest_force_eV_per_angstrom": 0.301, "relaxation_settled": true, "thickest_mixed_layer_angstrom": 0.0, "contact_atoms": 41, "contact_atoms_over_3.6_angstrom_from_the_semiconductors": 25, "structure_from_the_learned_potential": {"lattice_angstrom": [[-1.259, 6.541, 0.0], [-5.035, -4.361, 0.0], [-1.257, -2.189, 34.049]], "species": ["Ge", "Cr", "Cr", "Cr", "Ge", "Cr", "Cr", "Cr", "Ge", "Cr", "Cr", "Cr", "Cr", "C", "C", "C", "C", "C", "C", "C", "C", "C", "C", "C", "C", "C", "C", "C", "C", "C", "C", "C", "C", "C", "C", "C", "C", "C", "C", "C", "C", "C", "C", "C", "C", "C", "C", "C", "C", "C", "C", "C", "C", "C", "C", "C", "C", "C", "C", "C", "C", "C", "C", "C", "C", "C", "C", "C", "C", "C", "C", "C", "C", "C", "C", "C", "C", "C", "C", "C", "C", "C", "C", "C", "C", "C", "C", "C", "C", "C", "C", "C", "C", "C", "C", "C", "C", "C", "C", "C", "C", "C", "C", "C", "C", "C", "C", "C", "C", "C", "C", "C", "C", "C", "C", "C", "C", "C", "C", "C", "C", "C", "C", "C", "C", "C", "C", "C", "C", "C", "C", "C", "C", "C", "C", "C", "C", "C", "C", "C", "C", "C", "C", "C", "C", "C", "C", "C", "C", "C", "C", "C", "C", "Cr", "Cr", "Cr", "Cr", "Ge", "Cr", "Cr", "Cr", "Ge", "Cr", "Cr", "Cr", "Ge", "Cr", "Cr", "Cr", "Ge", "Cr", "Cr", "Cr", "Ge", "Cr", "Cr", "Cr", "Ge", "Cr", "Cr", "Cr"], "cartesian_positions_angstrom": [[-5.038, 2.917, -15.514], [-3.796, -1.058, -14.821], [-2.802, 1.645, -14.82], [-0.957, -0.572, -14.821], [-1.258, 3.64, -14.251], [-0.331, 1.308, -13.605], [-3.741, 4.0, -13.605], [-4.74, 1.25, -13.602], [-2.518, 0.003, -12.695], [-4.856, -1.328, -12.218], [-2.499, 2.696, -12.218], [-1.452, 5.183, -12.214], [-5.033, 2.909, -12.038], [-2.518, -0.001, -10.573], [-2.507, 4.349, -10.516], [-5.049, -0.001, -10.52], [-1.252, 2.19, -10.525], [-1.264, 6.525, -10.501], [-3.761, 2.18, -10.506], [-3.786, -2.166, -10.502], [-3.772, 0.724, -10.08], [-1.264, 0.724, -10.078], [-2.515, -1.449, -10.073], [-2.51, 2.914, -10.021], [-1.249, 5.074, -10.017], [-5.05, -1.453, -10.019], [-5.032, 2.906, -9.988], [-3.77, 0.721, -8.487], [-2.51, -1.448, -8.483], [-1.267, 0.724, -8.487], [-2.518, 2.909, -8.457], [-1.261, 5.084, -8.455], [-5.036, 2.908, -8.453], [-5.036, -1.447, -8.456], [-1.26, -0.723, -7.96], [-5.042, -2.908, -7.968], [-3.778, 3.642, -7.959], [-3.77, -0.725, -7.961], [-5.029, 1.449, -7.963], [-2.514, 1.453, -7.966], [-1.259, 3.632, -7.952], [-5.034, -2.901, -6.423], [-1.259, -0.725, -6.415], [-3.774, 3.638, -6.418], [-3.774, -0.723, -6.415], [-5.032, 1.456, -6.419], [-1.256, 3.639, -6.417], [-2.519, 1.452, -6.421], [-3.772, -2.176, -5.904], [-3.775, 2.184, -5.902], [-1.259, 2.185, -5.908], [-2.514, 4.361, -5.907], [0.001, 0.004, -5.907], [-2.517, 0.001, -5.91], [-5.034, 0.004, -5.906], [-3.779, -2.18, -4.363], [-1.256, 2.177, -4.368], [-3.772, 2.19, -4.36], [-2.52, 4.364, -4.371], [0.001, -0.002, -4.366], [-5.034, 0.004, -4.365], [-2.515, 0.005, -4.368], [-5.036, -1.451, -3.854], [-1.262, 5.086, -3.849], [-3.774, 0.733, -3.853], [-5.036, 2.909, -3.855], [-1.256, 0.726, -3.85], [-2.508, 2.91, -3.851], [-2.52, -1.45, -3.854], [-5.036, -1.454, -2.313], [-1.259, 5.088, -2.313], [-3.777, 0.727, -2.313], [-5.036, 2.907, -2.313], [-1.259, 0.727, -2.313], [-2.518, 2.907, -2.313], [-2.518, -1.454, -2.313], [-3.777, -0.727, -1.799], [-5.036, 1.454, -1.799], [-2.518, 1.454, -1.799], [-3.777, 3.634, -1.799], [-5.036, -2.907, -1.799], [-1.259, 3.634, -1.799], [-1.259, -0.727, -1.799], [-3.777, -0.727, -0.257], [-5.036, 1.454, -0.257], [-2.518, 1.454, -0.257], [-3.777, 3.634, -0.257], [-5.036, -2.907, -0.257], [-1.259, 3.634, -0.257], [-1.259, -0.727, -0.257], [-2.518, 0.0, 0.257], [-3.777, 2.18, 0.257], [-1.259, 2.18, 0.257], [-2.518, 4.361, 0.257], [-3.777, -2.18, 0.257], [-5.036, 0.0, 0.257], [-1.259, 6.541, 0.257], [-2.518, 0.0, 1.799], [-3.777, 2.18, 1.799], [-1.259, 2.18, 1.799], [-2.518, 4.361, 1.799], [-3.777, -2.18, 1.799], [-5.036, 0.0, 1.799], [-1.259, 6.541, 1.799], [-1.259, 0.727, 2.313], [-2.518, 2.907, 2.313], [-5.036, -1.454, 2.313], [-1.259, 5.088, 2.313], [-2.518, -1.454, 2.313], [-3.777, 0.727, 2.313], [-5.036, 2.907, 2.313], [-1.252, 0.726, 3.852], [-2.515, 2.907, 3.852], [-5.04, -1.451, 3.852], [-1.259, 5.091, 3.852], [-2.516, -1.454, 3.858], [-3.777, 0.723, 3.847], [-5.035, 2.911, 3.851], [-2.514, 1.45, 4.358], [-5.034, -2.907, 4.357], [-3.774, 3.63, 4.362], [-1.258, 3.637, 4.367], [-3.782, -0.729, 4.362], [-1.258, -0.724, 4.366], [-5.033, 1.459, 4.362], [-2.516, 1.451, 5.9], [-5.037, -2.914, 5.901], [-3.771, 3.63, 5.91], [-3.778, -0.725, 5.906], [-1.26, 3.64, 5.916], [-1.255, -0.729, 5.915], [-5.038, 1.454, 5.907], [-3.776, -2.185, 6.398], [-3.774, 2.173, 6.402], [-2.515, 0.001, 6.401], [-1.26, 2.178, 6.399], [-2.516, 4.356, 6.427], [-0.0, -0.003, 6.427], [-5.036, 0.005, 6.429], [-3.772, -2.18, 7.934], [-3.764, 2.181, 7.964], [-2.521, 0.014, 7.964], [-1.263, 2.175, 7.966], [-2.518, 4.362, 8.009], [0.0, 0.014, 8.017], [-5.032, 0.003, 8.019], [-2.509, -1.438, 8.448], [-5.019, 2.901, 8.448], [-5.044, -1.454, 8.448], [-2.526, 2.898, 8.462], [-1.271, 0.743, 8.469], [-3.757, 0.731, 8.466], [-1.263, 5.093, 8.493], [-3.771, -2.173, 9.992], [-3.954, 2.064, 10.161], [-2.316, -0.088, 10.163], [-1.276, 2.403, 10.161], [-1.258, 5.092, 10.622], [-3.448, 3.787, 11.544], [-5.07, -3.27, 11.547], [-4.077, -0.513, 11.55], [-2.519, 1.456, 12.199], [-5.019, 1.794, 12.759], [-0.98, 3.449, 12.76], [-1.557, -0.873, 12.765], [-3.775, -2.179, 13.456], [-0.925, 0.886, 14.078], [-2.826, 3.113, 14.079], [-3.804, 0.355, 14.08], [-1.259, 5.088, 14.711], [-2.498, -1.081, 15.36], [-5.365, -1.617, 15.364], [-4.729, 2.7, 15.363], [-2.517, 1.455, 15.994], [-4.702, 0.161, 16.63], [-0.311, 0.203, 16.631], [-2.54, 3.986, 16.632], [-3.774, -2.182, 17.283], [-1.235, 2.548, 17.913], [-4.105, 2.018, 17.916], [-2.215, -0.208, 17.915]]}, "structure_relaxed_in_r2scan": {"lattice_angstrom": [[-1.259, 6.541, 0.0], [-5.035, -4.361, 0.0], [-1.278, -2.182, 33.96]], "species": ["Ge", "Cr", "Cr", "Cr", "Ge", "Cr", "Cr", "Cr", "Ge", "Cr", "Cr", "Cr", "Cr", "C", "C", "C", "C", "C", "C", "C", "C", "C", "C", "C", "C", "C", "C", "C", "C", "C", "C", "C", "C", "C", "C", "C", "C", "C", "C", "C", "C", "C", "C", "C", "C", "C", "C", "C", "C", "C", "C", "C", "C", "C", "C", "C", "C", "C", "C", "C", "C", "C", "C", "C", "C", "C", "C", "C", "C", "C", "C", "C", "C", "C", "C", "C", "C", "C", "C", "C", "C", "C", "C", "C", "C", "C", "C", "C", "C", "C", "C", "C", "C", "C", "C", "C", "C", "C", "C", "C", "C", "C", "C", "C", "C", "C", "C", "C", "C", "C", "C", "C", "C", "C", "C", "C", "C", "C", "C", "C", "C", "C", "C", "C", "C", "C", "C", "C", "C", "C", "C", "C", "C", "C", "C", "C", "C", "C", "C", "C", "C", "C", "C", "C", "C", "C", "C", "C", "C", "C", "C", "C", "C", "Cr", "Cr", "Cr", "Cr", "Ge", "Cr", "Cr", "Cr", "Ge", "Cr", "Cr", "Cr", "Ge", "Cr", "Cr", "Cr", "Ge", "Cr", "Cr", "Cr", "Ge", "Cr", "Cr", "Cr", "Ge", "Cr", "Cr", "Cr"], "cartesian_positions_angstrom": [[-5.034, 2.907, -15.433], [-3.78, -1.044, -14.782], [-2.802, 1.63, -14.767], [-0.953, -0.585, -14.762], [-1.245, 3.625, -14.206], [-0.407, 1.245, -13.56], [-3.72, 4.108, -13.571], [-4.646, 1.194, -13.567], [-2.512, 0.003, -12.658], [-4.786, -1.293, -12.249], [-2.504, 2.639, -12.227], [-1.511, 5.192, -12.237], [-5.024, 2.911, -12.111], [-2.518, 0.0, -10.544], [-2.515, 4.351, -10.531], [-5.045, -0.004, -10.532], [-1.261, 2.188, -10.528], [-1.275, 6.527, -10.526], [-3.759, 2.168, -10.522], [-3.786, -2.162, -10.525], [-3.778, 0.718, -10.068], [-1.264, 0.728, -10.07], [-2.518, -1.453, -10.075], [-2.51, 2.91, -10.015], [-1.26, 5.075, -10.022], [-5.046, -1.45, -10.019], [-5.036, 2.904, -10.017], [-3.776, 0.729, -8.486], [-2.517, -1.448, -8.49], [-1.26, 0.73, -8.487], [-2.512, 2.911, -8.461], [-1.262, 5.086, -8.464], [-5.037, 2.913, -8.468], [-5.039, -1.446, -8.462], [-1.26, -0.723, -7.969], [-5.04, -2.901, -7.969], [-3.771, 3.639, -7.97], [-3.776, -0.722, -7.972], [-5.037, 1.454, -7.972], [-2.516, 1.456, -7.97], [-1.258, 3.637, -7.955], [-5.036, -2.904, -6.422], [-1.259, -0.724, -6.421], [-3.775, 3.636, -6.425], [-3.772, -0.725, -6.424], [-5.034, 1.456, -6.425], [-1.257, 3.638, -6.414], [-2.517, 1.453, -6.421], [-3.773, -2.179, -5.914], [-3.775, 2.182, -5.912], [-1.258, 2.181, -5.907], [-2.52, 4.364, -5.908], [0.001, 0.003, -5.911], [-2.516, 0.001, -5.912], [-5.03, 0.003, -5.907], [-3.78, -2.186, -4.37], [-1.264, 2.175, -4.365], [-3.78, 2.179, -4.368], [-2.519, 4.36, -4.366], [-0.001, -0.007, -4.368], [-5.034, -0.007, -4.366], [-2.519, -0.004, -4.373], [-5.038, -1.46, -3.853], [-1.257, 5.081, -3.855], [-3.775, 0.723, -3.856], [-5.04, 2.902, -3.852], [-1.26, 0.72, -3.856], [-2.521, 2.905, -3.854], [-2.52, -1.456, -3.856], [-5.036, -1.454, -2.313], [-1.259, 5.088, -2.313], [-3.777, 0.727, -2.313], [-5.036, 2.907, -2.313], [-1.259, 0.727, -2.313], [-2.518, 2.907, -2.313], [-2.518, -1.454, -2.313], [-3.777, -0.727, -1.799], [-5.036, 1.454, -1.799], [-2.518, 1.454, -1.799], [-3.777, 3.634, -1.799], [-5.036, -2.907, -1.799], [-1.259, 3.634, -1.799], [-1.259, -0.727, -1.799], [-3.777, -0.727, -0.257], [-5.036, 1.454, -0.257], [-2.518, 1.454, -0.257], [-3.777, 3.634, -0.257], [-5.036, -2.907, -0.257], [-1.259, 3.634, -0.257], [-1.259, -0.727, -0.257], [-2.518, 0.0, 0.257], [-3.777, 2.18, 0.257], [-1.259, 2.18, 0.257], [-2.518, 4.361, 0.257], [-3.777, -2.18, 0.257], [-5.036, 0.0, 0.257], [-1.259, 6.541, 0.257], [-2.518, 0.0, 1.799], [-3.777, 2.18, 1.799], [-1.259, 2.18, 1.799], [-2.518, 4.361, 1.799], [-3.777, -2.18, 1.799], [-5.036, 0.0, 1.799], [-1.259, 6.541, 1.799], [-1.259, 0.727, 2.313], [-2.518, 2.907, 2.313], [-5.036, -1.454, 2.313], [-1.259, 5.088, 2.313], [-2.518, -1.454, 2.313], [-3.777, 0.727, 2.313], [-5.036, 2.907, 2.313], [-1.259, 0.715, 3.854], [-2.52, 2.895, 3.856], [-5.035, -1.463, 3.855], [-1.26, 5.075, 3.854], [-2.52, -1.466, 3.854], [-3.778, 0.716, 3.856], [-5.036, 2.895, 3.855], [-2.518, 1.441, 4.364], [-5.035, -2.919, 4.364], [-3.779, 3.623, 4.368], [-1.259, 3.623, 4.367], [-3.777, -0.737, 4.367], [-1.259, -0.739, 4.368], [-5.039, 1.442, 4.367], [-2.516, 1.443, 5.903], [-5.04, -2.92, 5.91], [-3.772, 3.62, 5.914], [-3.782, -0.732, 5.914], [-1.261, 3.632, 5.914], [-1.255, -0.73, 5.918], [-5.036, 1.442, 5.916], [-3.775, -2.193, 6.409], [-3.772, 2.167, 6.406], [-2.519, -0.007, 6.409], [-1.26, 2.176, 6.404], [-2.519, 4.355, 6.429], [0.003, -0.009, 6.436], [-5.038, -0.007, 6.438], [-3.778, -2.181, 7.961], [-3.764, 2.176, 7.964], [-2.521, 0.009, 7.968], [-1.27, 2.172, 7.96], [-2.515, 4.356, 8.012], [-0.004, -0.001, 8.019], [-5.034, 0.005, 8.02], [-2.504, -1.443, 8.473], [-5.027, 2.884, 8.469], [-5.057, -1.446, 8.468], [-2.516, 2.898, 8.477], [-1.266, 0.732, 8.48], [-3.768, 0.731, 8.481], [-1.261, 5.087, 8.489], [-3.79, -2.188, 10.056], [-4.029, 2.017, 10.195], [-2.268, -0.108, 10.184], [-1.276, 2.445, 10.174], [-1.267, 5.081, 10.605], [-3.373, 3.84, 11.506], [-5.094, -3.384, 11.517], [-4.168, -0.471, 11.513], [-2.534, 1.46, 12.152], [-5.034, 1.768, 12.728], [-0.978, 3.454, 12.713], [-1.567, -0.871, 12.708], [-3.781, -2.183, 13.379], [-0.935, 0.924, 14.053], [-2.866, 3.094, 14.068], [-3.797, 0.348, 14.054], [-1.274, 5.089, 14.655], [-2.513, -1.094, 15.33], [-5.376, -1.629, 15.316], [-4.717, 2.709, 15.306], [-2.529, 1.452, 15.953], [-4.716, 0.172, 16.59], [-0.341, 0.194, 16.6], [-2.544, 3.997, 16.576], [-3.783, -2.186, 17.251], [-1.26, 2.555, 17.852], [-4.122, 1.98, 17.854], [-2.191, -0.19, 17.838]]}}, {"contact_face": "(111)", "contact_strains_percent": [3.6, 3.6], "area_angstrom2": 38.4, "formula": "C126Cr30Ge11", "electron_barrier_eV": 3.85, "hole_barrier_eV": 1.45, "interface_energy_J_per_m2": 3.82, "k_mesh": [6, 6, 1], "largest_force_eV_per_angstrom": 0.17, "relaxation_settled": true, "thickest_mixed_layer_angstrom": 0.0, "contact_atoms": 41, "contact_atoms_over_3.6_angstrom_from_the_semiconductors": 25, "structure_from_the_learned_potential": {"lattice_angstrom": [[-1.259, 6.541, 0.0], [-5.035, -4.361, 0.0], [-0.0, 1.446, 32.248]], "species": ["Cr", "Cr", "Cr", "Ge", "Cr", "Cr", "Cr", "Ge", "Ge", "Cr", "Cr", "Cr", "C", "C", "C", "C", "C", "C", "C", "C", "C", "C", "C", "C", "C", "C", "C", "C", "C", "C", "C", "C", "C", "C", "C", "C", "C", "C", "C", "C", "C", "C", "C", "C", "C", "C", "C", "C", "C", "C", "C", "C", "C", "C", "C", "C", "C", "C", "C", "C", "C", "C", "C", "C", "C", "C", "C", "C", "C", "C", "C", "C", "C", "C", "C", "C", "C", "C", "C", "C", "C", "C", "C", "C", "C", "C", "C", "C", "C", "C", "C", "C", "C", "C", "C", "C", "C", "C", "C", "C", "C", "C", "C", "C", "C", "C", "C", "C", "C", "C", "C", "C", "C", "C", "C", "C", "C", "C", "C", "C", "C", "C", "C", "C", "C", "C", "C", "C", "C", "C", "C", "C", "C", "C", "C", "C", "C", "C", "Cr", "Cr", "Cr", "Ge", "Ge", "Cr", "Cr", "Cr", "Ge", "Cr", "Cr", "Cr", "Ge", "Cr", "Cr", "Cr", "Ge", "Cr", "Cr", "Cr", "Ge", "Cr", "Cr", "Cr", "Ge", "Cr", "Cr", "Cr", "Ge"], "cartesian_positions_angstrom": [[-4.075, 0.918, -12.899], [-5.049, -1.804, -12.898], [-2.2, -1.285, -12.897], [0.002, 0.002, -12.233], [-2.15, 1.141, -11.74], [-1.169, 4.112, -11.737], [-4.234, 3.479, -11.734], [-3.773, -0.721, -10.931], [-2.518, 2.907, -10.219], [-5.134, -2.776, -10.169], [-1.317, -0.877, -10.163], [-4.87, 1.478, -10.164], [-5.043, 2.91, -8.472], [-1.253, 5.092, -8.471], [-1.259, 0.717, -8.473], [-3.806, 0.747, -8.456], [-5.042, -1.489, -8.47], [-2.487, -1.437, -8.462], [-2.515, 2.91, -8.362], [-3.782, -0.73, -8.028], [-5.036, -2.92, -7.973], [-1.248, -0.723, -7.966], [-5.048, 1.46, -7.965], [-2.528, 1.442, -7.971], [-3.781, 3.652, -7.968], [-1.239, 3.631, -7.97], [-3.782, -0.726, -6.427], [-2.522, 1.44, -6.41], [-3.796, 3.634, -6.407], [-1.254, 3.642, -6.412], [-5.042, -2.915, -6.399], [-1.269, -0.728, -6.394], [-5.046, 1.452, -6.393], [-3.783, 2.177, -5.908], [-2.525, 4.354, -5.905], [-2.532, -0.001, -5.905], [-1.268, 2.181, -5.906], [-5.039, -0.006, -5.906], [-3.782, -2.176, -5.909], [-5.046, -4.368, -5.894], [-3.782, 2.184, -4.368], [-2.526, 4.356, -4.362], [-2.524, -0.001, -4.364], [-1.27, 2.186, -4.362], [-5.037, 0.006, -4.363], [-3.782, -2.173, -4.364], [-0.009, 0.002, -4.357], [-5.042, -1.45, -3.853], [-1.268, 5.092, -3.858], [-3.78, 0.733, -3.851], [-5.044, 2.907, -3.86], [-1.264, 0.731, -3.854], [-2.529, 2.906, -3.854], [-2.52, -1.451, -3.851], [-5.036, -1.454, -2.313], [-1.259, 5.088, -2.313], [-3.777, 0.727, -2.313], [-5.036, 2.907, -2.313], [-1.259, 0.727, -2.313], [-2.518, 2.907, -2.313], [-2.518, -1.454, -2.313], [-3.777, -0.727, -1.799], [-5.036, 1.454, -1.799], [-2.518, 1.454, -1.799], [-3.777, 3.634, -1.799], [-5.036, -2.907, -1.799], [-1.259, 3.634, -1.799], [-1.259, -0.727, -1.799], [-3.777, -0.727, -0.257], [-5.036, 1.454, -0.257], [-2.518, 1.454, -0.257], [-3.777, 3.634, -0.257], [-5.036, -2.907, -0.257], [-1.259, 3.634, -0.257], [-1.259, -0.727, -0.257], [-2.518, 0.0, 0.257], [-3.777, 2.18, 0.257], [-1.259, 2.18, 0.257], [-2.518, 4.361, 0.257], [-3.777, -2.18, 0.257], [-5.036, 0.0, 0.257], [-1.259, 6.541, 0.257], [-2.518, 0.0, 1.799], [-3.777, 2.18, 1.799], [-1.259, 2.18, 1.799], [-2.518, 4.361, 1.799], [-3.777, -2.18, 1.799], [-5.036, 0.0, 1.799], [-1.259, 6.541, 1.799], [-1.259, 0.727, 2.313], [-2.518, 2.907, 2.313], [-5.036, -1.454, 2.313], [-1.259, 5.088, 2.313], [-2.518, -1.454, 2.313], [-3.777, 0.727, 2.313], [-5.036, 2.907, 2.313], [-1.267, 0.726, 3.852], [-2.523, 2.909, 3.852], [-5.034, -1.456, 3.851], [-1.264, 5.094, 3.859], [-2.522, -1.448, 3.86], [-3.783, 0.726, 3.857], [-5.046, 2.903, 3.853], [-5.044, -2.908, 4.36], [-2.524, 1.454, 4.37], [-1.26, 3.633, 4.366], [-1.262, -0.723, 4.374], [-3.784, -0.725, 4.374], [-3.785, 3.634, 4.366], [-5.037, 1.454, 4.376], [-5.034, -2.913, 5.902], [-1.258, -0.733, 5.913], [-2.523, 1.454, 5.911], [-3.773, -0.727, 5.914], [-1.268, 3.632, 5.913], [-5.037, 1.451, 5.916], [-3.783, 3.638, 5.91], [-3.785, -2.178, 6.408], [-1.257, 2.171, 6.405], [-6.297, 2.18, 6.408], [-3.781, 2.194, 6.425], [-5.046, -0.011, 6.414], [-2.504, -0.006, 6.414], [-2.526, 4.362, 6.43], [-2.512, -0.016, 7.979], [-3.796, -2.188, 7.982], [-5.034, -4.342, 7.981], [-3.767, 2.198, 7.989], [-1.249, 2.17, 7.98], [-5.055, -0.002, 7.977], [-2.52, 4.354, 8.028], [-3.78, 0.726, 8.377], [-2.484, 2.885, 8.478], [-1.262, 5.126, 8.465], [-2.553, -1.475, 8.467], [-5.047, -1.465, 8.49], [-5.041, 2.918, 8.49], [-1.248, 0.724, 8.486], [-6.192, 2.045, 10.177], [-3.712, -2.025, 10.18], [-1.423, 2.158, 10.183], [-3.777, 0.727, 10.232], [-2.514, 4.361, 10.946], [-5.127, -0.483, 11.743], [-2.055, 0.152, 11.745], [-4.138, 2.5, 11.747], [-5.033, -2.911, 12.25], [-2.22, 2.711, 12.906], [-2.83, -1.622, 12.91], [-1.244, 5.44, 12.911], [-3.775, 0.722, 13.561], [-5.334, -1.273, 14.198], [-4.721, 3.069, 14.2], [-1.269, 0.37, 14.199], [-2.515, 4.358, 14.86], [-3.462, -0.936, 15.473], [-2.504, 1.828, 15.473], [-5.366, 1.275, 15.475], [-5.035, -2.911, 16.128], [-1.576, -0.531, 16.783], [-0.922, 3.806, 16.783], [-3.792, 3.252, 16.783], [-3.773, 0.723, 17.398], [-5.997, 1.988, 18.06], [-3.768, -1.833, 18.061], [-1.565, 2.011, 18.06], [-2.517, 4.357, 18.694]]}, "structure_relaxed_in_r2scan": {"lattice_angstrom": [[-1.259, 6.541, 0.0], [-5.035, -4.361, 0.0], [0.005, 1.447, 32.268]], "species": ["Cr", "Cr", "Cr", "Ge", "Cr", "Cr", "Cr", "Ge", "Ge", "Cr", "Cr", "Cr", "C", "C", "C", "C", "C", "C", "C", "C", "C", "C", "C", "C", "C", "C", "C", "C", "C", "C", "C", "C", "C", "C", "C", "C", "C", "C", "C", "C", "C", "C", "C", "C", "C", "C", "C", "C", "C", "C", "C", "C", "C", "C", "C", "C", "C", "C", "C", "C", "C", "C", "C", "C", "C", "C", "C", "C", "C", "C", "C", "C", "C", "C", "C", "C", "C", "C", "C", "C", "C", "C", "C", "C", "C", "C", "C", "C", "C", "C", "C", "C", "C", "C", "C", "C", "C", "C", "C", "C", "C", "C", "C", "C", "C", "C", "C", "C", "C", "C", "C", "C", "C", "C", "C", "C", "C", "C", "C", "C", "C", "C", "C", "C", "C", "C", "C", "C", "C", "C", "C", "C", "C", "C", "C", "C", "C", "C", "Cr", "Cr", "Cr", "Ge", "Ge", "Cr", "Cr", "Cr", "Ge", "Cr", "Cr", "Cr", "Ge", "Cr", "Cr", "Cr", "Ge", "Cr", "Cr", "Cr", "Ge", "Cr", "Cr", "Cr", "Ge", "Cr", "Cr", "Cr", "Ge"], "cartesian_positions_angstrom": [[-4.11, 0.921, -12.928], [-5.042, -1.814, -12.921], [-2.206, -1.253, -12.924], [-0.006, -0.013, -12.264], [-2.152, 1.141, -11.756], [-1.167, 4.086, -11.762], [-4.244, 3.478, -11.765], [-3.777, -0.72, -10.964], [-2.535, 2.909, -10.259], [-5.18, -2.765, -10.225], [-1.309, -0.898, -10.209], [-4.858, 1.502, -10.214], [-5.048, 2.911, -8.498], [-1.26, 5.088, -8.496], [-1.264, 0.719, -8.495], [-3.815, 0.747, -8.477], [-5.041, -1.49, -8.481], [-2.494, -1.442, -8.477], [-2.524, 2.907, -8.39], [-3.781, -0.726, -8.057], [-5.041, -2.918, -7.981], [-1.259, -0.724, -7.984], [-5.054, 1.46, -7.984], [-2.534, 1.44, -8.003], [-3.79, 3.644, -7.996], [-1.247, 3.628, -8.0], [-3.784, -0.731, -6.444], [-2.523, 1.438, -6.432], [-3.794, 3.637, -6.428], [-1.256, 3.637, -6.431], [-5.043, -2.919, -6.41], [-1.26, -0.728, -6.41], [-5.049, 1.453, -6.41], [-3.785, 2.176, -5.922], [-2.523, 4.358, -5.92], [-2.528, -0.007, -5.923], [-1.264, 2.176, -5.923], [-5.039, -0.004, -5.921], [-3.786, -2.182, -5.92], [-5.044, -4.365, -5.906], [-3.781, 2.18, -4.372], [-2.518, 4.36, -4.371], [-2.52, -0.004, -4.372], [-1.262, 2.181, -4.373], [-5.036, 0.001, -4.371], [-3.781, -2.177, -4.371], [-0.002, -0.0, -4.363], [-5.039, -1.453, -3.856], [-1.26, 5.089, -3.854], [-3.778, 0.726, -3.857], [-5.04, 2.909, -3.855], [-1.261, 0.726, -3.856], [-2.522, 2.906, -3.858], [-2.519, -1.456, -3.856], [-5.036, -1.454, -2.313], [-1.259, 5.088, -2.313], [-3.777, 0.727, -2.313], [-5.036, 2.907, -2.313], [-1.259, 0.727, -2.313], [-2.518, 2.907, -2.313], [-2.518, -1.454, -2.313], [-3.777, -0.727, -1.799], [-5.036, 1.454, -1.799], [-2.518, 1.454, -1.799], [-3.777, 3.634, -1.799], [-5.036, -2.907, -1.799], [-1.259, 3.634, -1.799], [-1.259, -0.727, -1.799], [-3.777, -0.727, -0.257], [-5.036, 1.454, -0.257], [-2.518, 1.454, -0.257], [-3.777, 3.634, -0.257], [-5.036, -2.907, -0.257], [-1.259, 3.634, -0.257], [-1.259, -0.727, -0.257], [-2.518, 0.0, 0.257], [-3.777, 2.18, 0.257], [-1.259, 2.18, 0.257], [-2.518, 4.361, 0.257], [-3.777, -2.18, 0.257], [-5.036, 0.0, 0.257], [-1.259, 6.541, 0.257], [-2.518, 0.0, 1.799], [-3.777, 2.18, 1.799], [-1.259, 2.18, 1.799], [-2.518, 4.361, 1.799], [-3.777, -2.18, 1.799], [-5.036, 0.0, 1.799], [-1.259, 6.541, 1.799], [-1.259, 0.727, 2.313], [-2.518, 2.907, 2.313], [-5.036, -1.454, 2.313], [-1.259, 5.088, 2.313], [-2.518, -1.454, 2.313], [-3.777, 0.727, 2.313], [-5.036, 2.907, 2.313], [-1.259, 0.721, 3.855], [-2.516, 2.906, 3.856], [-5.036, -1.455, 3.856], [-1.256, 5.089, 3.855], [-2.518, -1.454, 3.854], [-3.78, 0.726, 3.859], [-5.032, 2.911, 3.856], [-5.036, -2.909, 4.357], [-2.517, 1.451, 4.366], [-1.26, 3.636, 4.364], [-1.256, -0.734, 4.366], [-3.776, -0.729, 4.369], [-3.771, 3.638, 4.367], [-5.036, 1.457, 4.37], [-5.031, -2.911, 5.9], [-1.254, -0.733, 5.914], [-2.512, 1.449, 5.916], [-3.776, -0.731, 5.918], [-1.26, 3.634, 5.914], [-5.03, 1.456, 5.918], [-3.773, 3.634, 5.917], [-3.781, -2.187, 6.403], [-1.249, 2.175, 6.398], [-6.291, 2.185, 6.404], [-3.77, 2.19, 6.426], [-5.043, -0.006, 6.422], [-2.504, -0.01, 6.424], [-2.516, 4.358, 6.435], [-2.509, -0.021, 7.992], [-3.778, -2.19, 7.977], [-5.031, -4.356, 7.975], [-3.757, 2.19, 7.996], [-1.245, 2.172, 7.973], [-5.045, 0.002, 7.991], [-2.51, 4.36, 8.049], [-3.771, 0.724, 8.387], [-2.481, 2.889, 8.472], [-1.25, 5.12, 8.476], [-2.541, -1.476, 8.473], [-5.037, -1.459, 8.487], [-5.029, 2.907, 8.488], [-1.249, 0.72, 8.487], [-6.152, 2.035, 10.217], [-3.728, -2.013, 10.204], [-1.439, 2.13, 10.207], [-3.763, 0.723, 10.254], [-2.518, 4.352, 10.959], [-5.13, -0.458, 11.755], [-2.054, 0.153, 11.759], [-4.145, 2.493, 11.749], [-5.032, -2.898, 12.258], [-2.187, 2.71, 12.921], [-2.833, -1.657, 12.918], [-1.256, 5.446, 12.915], [-3.775, 0.72, 13.556], [-5.341, -1.266, 14.211], [-4.734, 3.065, 14.201], [-1.273, 0.388, 14.21], [-2.522, 4.354, 14.844], [-3.45, -0.919, 15.497], [-2.497, 1.813, 15.477], [-5.366, 1.268, 15.491], [-5.034, -2.912, 16.131], [-1.584, -0.544, 16.764], [-0.925, 3.81, 16.771], [-3.796, 3.266, 16.785], [-3.769, 0.725, 17.418], [-5.986, 1.984, 18.051], [-3.762, -1.852, 18.051], [-1.557, 2.014, 18.061], [-2.518, 4.359, 18.705]]}}, {"contact_face": "(110)", "contact_strains_percent": [-2.1, -4.1], "area_angstrom2": 54.9, "formula": "C180Cr48Ge16", "electron_barrier_eV": 3.9, "hole_barrier_eV": 1.4, "interface_energy_J_per_m2": 3.95, "k_mesh": [6, 2, 1], "largest_force_eV_per_angstrom": 0.317, "relaxation_settled": true, "thickest_mixed_layer_angstrom": 0.0, "contact_atoms": 64, "contact_atoms_over_3.6_angstrom_from_the_semiconductors": 44, "structure_from_the_learned_potential": {"lattice_angstrom": [[0.0, 4.361, 0.0], [-12.589, 0.0, 0.0], [5.653, 0.749, 32.584]], "species": ["Cr", "Cr", "Cr", "Cr", "Cr", "Cr", "Cr", "Cr", "Ge", "Ge", "Ge", "Ge", "Cr", "Cr", "Cr", "Cr", "Cr", "Cr", "C", "C", "C", "C", "C", "C", "C", "C", "C", "C", "C", "C", "C", "C", "C", "C", "C", "C", "C", "C", "C", "C", "C", "C", "C", "C", "C", "C", "C", "C", "C", "C", "C", "C", "C", "C", "C", "C", "C", "C", "C", "C", "C", "C", "C", "C", "C", "C", "C", "C", "C", "C", "C", "C", "C", "C", "C", "C", "C", "C", "C", "C", "C", "C", "C", "C", "C", "C", "C", "C", "C", "C", "C", "C", "C", "C", "C", "C", "C", "C", "C", "C", "C", "C", "C", "C", "C", "C", "C", "C", "C", "C", "C", "C", "C", "C", "C", "C", "C", "C", "C", "C", "C", "C", "C", "C", "C", "C", "C", "C", "C", "C", "C", "C", "C", "C", "C", "C", "C", "C", "C", "C", "C", "C", "C", "C", "C", "C", "C", "C", "C", "C", "C", "C", "C", "C", "C", "C", "C", "C", "C", "C", "C", "C", "C", "C", "C", "C", "C", "C", "C", "C", "C", "C", "C", "C", "C", "C", "C", "C", "C", "C", "C", "C", "C", "C", "C", "C", "C", "C", "C", "C", "C", "C", "C", "C", "C", "C", "C", "C", "Cr", "Cr", "Cr", "Cr", "Cr", "Cr", "Ge", "Ge", "Ge", "Ge", "Cr", "Cr", "Cr", "Cr", "Cr", "Cr", "Cr", "Cr", "Cr", "Cr", "Cr", "Cr", "Ge", "Ge", "Ge", "Ge", "Cr", "Cr", "Cr", "Cr", "Cr", "Cr", "Cr", "Cr", "Cr", "Cr", "Cr", "Cr", "Ge", "Ge", "Ge", "Ge", "Cr", "Cr", "Cr", "Cr"], "cartesian_positions_angstrom": [[-1.886, 2.502, -13.299], [-1.893, 0.32, -13.298], [-8.174, 2.502, -12.903], [-8.177, 0.329, -12.902], [-10.528, 3.594, -12.279], [-5.832, 1.414, -12.285], [-4.039, 3.587, -12.288], [-12.32, 1.409, -12.278], [-0.62, 3.603, -11.477], [-3.157, 1.421, -11.479], [-6.424, 3.609, -11.217], [-9.934, 1.428, -11.212], [-8.792, 3.629, -10.223], [-7.569, 1.446, -10.223], [-5.103, 1.502, -10.062], [-11.264, 3.68, -10.058], [-12.497, 1.393, -10.053], [-3.872, 3.578, -10.054], [-2.553, 2.935, -8.503], [-1.229, 0.758, -8.502], [-7.575, 2.891, -8.478], [-8.789, 0.711, -8.477], [-3.804, 0.718, -8.454], [-10.061, 2.92, -8.456], [-6.31, 0.74, -8.458], [-12.566, 2.899, -8.455], [-5.047, 2.893, -8.436], [-11.322, 0.718, -8.432], [-2.517, 1.468, -8.062], [-1.264, 3.65, -8.06], [-6.307, 3.632, -8.016], [-10.057, 1.45, -8.016], [-8.807, 3.63, -7.969], [-7.558, 1.452, -7.965], [-5.05, 1.444, -7.933], [-3.783, 3.632, -7.936], [-11.321, 3.628, -7.934], [-12.588, 1.454, -7.93], [-2.523, 1.449, -6.444], [-1.26, 3.633, -6.441], [-6.31, 3.629, -6.432], [-10.063, 1.452, -6.433], [-8.804, 3.633, -6.403], [-7.56, 1.461, -6.398], [-3.783, 3.639, -6.396], [-5.042, 1.454, -6.388], [0.009, 1.455, -6.389], [-11.326, 3.633, -6.391], [-1.267, 2.178, -5.929], [-2.513, 0.0, -5.916], [-0.006, -0.002, -5.906], [-10.062, 0.002, -5.91], [-8.82, 2.181, -5.908], [-7.552, 4.367, -5.91], [-6.302, 2.183, -5.904], [-3.772, 2.181, -5.901], [-11.315, 2.178, -5.898], [-5.052, -0.006, -5.903], [-1.26, 2.18, -4.377], [-2.516, 0.004, -4.368], [-0.002, 4.355, -4.364], [-10.07, 0.005, -4.368], [-5.04, -0.006, -4.364], [-8.815, 2.179, -4.364], [-7.553, -0.004, -4.366], [-6.294, 2.183, -4.364], [-11.327, 2.179, -4.36], [-3.773, 2.177, -4.356], [-3.78, 0.722, -3.855], [-5.036, 2.906, -3.851], [-1.259, 0.726, -3.858], [-2.512, 2.909, -3.858], [-11.331, 0.726, -3.852], [-0.002, 2.902, -3.854], [-8.81, 0.725, -3.853], [-10.071, 2.911, -3.854], [-6.295, 0.726, -3.854], [-7.556, 2.903, -3.853], [-3.777, 0.727, -2.313], [-5.036, 2.907, -2.313], [-1.259, 0.727, -2.313], [-2.518, 2.907, -2.313], [-11.33, 0.727, -2.313], [0.0, 2.907, -2.313], [-8.812, 0.727, -2.313], [-10.071, 2.907, -2.313], [-6.294, 0.727, -2.313], [-7.553, 2.907, -2.313], [-2.518, 1.454, -1.799], [-3.777, 3.634, -1.799], [0.0, 1.454, -1.799], [-1.259, 3.634, -1.799], [-10.071, 1.454, -1.799], [-11.33, 3.634, -1.799], [-7.553, 1.454, -1.799], [-8.812, 3.634, -1.799], [-5.036, 1.454, -1.799], [-6.294, 3.634, -1.799], [-2.518, 1.454, -0.257], [-3.777, 3.634, -0.257], [0.0, 1.454, -0.257], [-1.259, 3.634, -0.257], [-10.071, 1.454, -0.257], [-11.33, 3.634, -0.257], [-7.553, 1.454, -0.257], [-8.812, 3.634, -0.257], [-5.036, 1.454, -0.257], [-6.294, 3.634, -0.257], [-1.259, 2.18, 0.257], [-2.518, 4.361, 0.257], [-11.33, 2.18, 0.257], [0.0, 4.361, 0.257], [-8.812, 2.18, 0.257], [-10.071, 4.361, 0.257], [-6.294, 2.18, 0.257], [-7.553, 4.361, 0.257], [-3.777, 2.18, 0.257], [-5.036, 4.361, 0.257], [-1.259, 2.18, 1.799], [-2.518, 4.361, 1.799], [-11.33, 2.18, 1.799], [0.0, 4.361, 1.799], [-8.812, 2.18, 1.799], [-10.071, 4.361, 1.799], [-6.294, 2.18, 1.799], [-7.553, 4.361, 1.799], [-3.777, 2.18, 1.799], [-5.036, 4.361, 1.799], [0.0, 2.907, 2.313], [-1.259, 0.727, 2.313], [-10.071, 2.907, 2.313], [-11.33, 0.727, 2.313], [-7.553, 2.907, 2.313], [-8.812, 0.727, 2.313], [-5.036, 2.907, 2.313], [-6.294, 0.727, 2.313], [-2.518, 2.907, 2.313], [-3.777, 0.727, 2.313], [-0.007, 2.908, 3.844], [-1.27, 0.732, 3.846], [-10.066, 2.9, 3.844], [-11.33, 0.719, 3.845], [-7.554, 2.908, 3.864], [-8.804, 0.731, 3.852], [-5.04, 2.914, 3.871], [-6.287, 0.728, 3.872], [-2.532, 2.905, 3.85], [-3.789, 0.73, 3.864], [-0.004, 1.453, 4.348], [-11.324, 3.627, 4.35], [-10.066, 1.447, 4.356], [-1.275, 3.634, 4.353], [-8.812, 3.639, 4.366], [-2.53, 1.456, 4.37], [-3.784, 3.638, 4.379], [-7.543, 1.454, 4.382], [-5.039, 1.462, 4.397], [-6.296, 3.633, 4.396], [-0.01, 1.459, 5.874], [-11.325, 3.642, 5.873], [-10.066, 1.451, 5.888], [-1.268, 3.636, 5.889], [-8.814, 3.644, 5.909], [-2.52, 1.459, 5.911], [-3.796, 3.641, 5.936], [-7.542, 1.461, 5.939], [-5.047, 1.454, 5.967], [-6.295, 3.63, 5.968], [-11.333, 2.183, 6.356], [-12.59, 0.002, 6.361], [-8.812, 2.187, 6.408], [-1.263, 2.186, 6.41], [-2.527, 4.366, 6.406], [-10.074, 4.364, 6.416], [-7.561, 4.365, 6.435], [-3.775, 2.182, 6.428], [-6.293, 2.183, 6.492], [-5.045, 4.365, 6.492], [-11.335, 2.186, 7.882], [-12.59, 0.006, 7.887], [-8.828, 2.188, 7.97], [-2.503, 0.006, 7.97], [-1.246, 2.186, 7.975], [-10.085, 0.005, 7.982], [-3.768, 2.195, 8.015], [-7.565, 0.004, 8.019], [-6.295, 2.164, 8.152], [-5.038, 4.354, 8.158], [-11.35, 0.74, 8.388], [-12.573, 2.921, 8.389], [-10.098, 2.901, 8.418], [-1.236, 0.724, 8.422], [-8.838, 0.747, 8.468], [-2.488, 2.927, 8.468], [-7.602, 2.917, 8.53], [-3.727, 0.747, 8.522], [-4.985, 2.873, 8.575], [-6.356, 0.691, 8.582], [-11.36, 2.142, 9.988], [-12.557, 4.321, 9.998], [-9.073, 2.172, 10.135], [-2.258, 4.357, 10.138], [-7.818, 4.353, 10.217], [-3.514, 2.175, 10.219], [-1.063, 2.172, 11.168], [-10.278, 4.349, 11.169], [-4.297, 4.329, 11.31], [-7.028, 2.146, 11.307], [-11.069, 2.17, 12.168], [-0.293, 4.352, 12.186], [-6.505, 4.328, 12.216], [-4.817, 2.15, 12.223], [-2.562, 1.057, 12.927], [-8.778, 3.234, 12.907], [-8.777, 1.088, 12.915], [-2.563, 3.268, 12.937], [-4.88, 4.336, 13.803], [-11.18, 4.348, 13.682], [-6.431, 2.156, 13.792], [-0.195, 2.168, 13.698], [-4.07, 2.158, 14.639], [-10.402, 2.165, 14.577], [-0.975, 4.347, 14.611], [-7.239, 4.338, 14.607], [-3.303, 4.338, 15.467], [-9.597, 4.342, 15.377], [-1.744, 2.163, 15.458], [-8.043, 2.158, 15.392], [-12.002, 3.239, 16.208], [-5.637, 3.263, 16.247], [-12.001, 1.087, 16.209], [-5.637, 1.055, 16.248], [-1.741, 4.342, 17.099], [-8.047, 4.34, 16.986], [-3.3, 2.16, 17.11], [-9.609, 2.16, 16.979], [-0.966, 2.161, 17.914], [-7.198, 2.16, 17.79], [-10.452, 4.34, 17.776], [-4.073, 4.341, 17.929], [-0.17, 4.34, 18.808], [-6.457, 4.339, 18.705], [-11.185, 2.159, 18.696], [-4.88, 2.159, 18.82]]}, "structure_relaxed_in_r2scan": {"lattice_angstrom": [[0.0, 4.361, 0.0], [-12.589, 0.0, 0.0], [5.669, 0.602, 32.672]], "species": ["Cr", "Cr", "Cr", "Cr", "Cr", "Cr", "Cr", "Cr", "Ge", "Ge", "Ge", "Ge", "Cr", "Cr", "Cr", "Cr", "Cr", "Cr", "C", "C", "C", "C", "C", "C", "C", "C", "C", "C", "C", "C", "C", "C", "C", "C", "C", "C", "C", "C", "C", "C", "C", "C", "C", "C", "C", "C", "C", "C", "C", "C", "C", "C", "C", "C", "C", "C", "C", "C", "C", "C", "C", "C", "C", "C", "C", "C", "C", "C", "C", "C", "C", "C", "C", "C", "C", "C", "C", "C", "C", "C", "C", "C", "C", "C", "C", "C", "C", "C", "C", "C", "C", "C", "C", "C", "C", "C", "C", "C", "C", "C", "C", "C", "C", "C", "C", "C", "C", "C", "C", "C", "C", "C", "C", "C", "C", "C", "C", "C", "C", "C", "C", "C", "C", "C", "C", "C", "C", "C", "C", "C", "C", "C", "C", "C", "C", "C", "C", "C", "C", "C", "C", "C", "C", "C", "C", "C", "C", "C", "C", "C", "C", "C", "C", "C", "C", "C", "C", "C", "C", "C", "C", "C", "C", "C", "C", "C", "C", "C", "C", "C", "C", "C", "C", "C", "C", "C", "C", "C", "C", "C", "C", "C", "C", "C", "C", "C", "C", "C", "C", "C", "C", "C", "C", "C", "C", "C", "C", "C", "Cr", "Cr", "Cr", "Cr", "Cr", "Cr", "Ge", "Ge", "Ge", "Ge", "Cr", "Cr", "Cr", "Cr", "Cr", "Cr", "Cr", "Cr", "Cr", "Cr", "Cr", "Cr", "Ge", "Ge", "Ge", "Ge", "Cr", "Cr", "Cr", "Cr", "Cr", "Cr", "Cr", "Cr", "Cr", "Cr", "Cr", "Cr", "Ge", "Ge", "Ge", "Ge", "Cr", "Cr", "Cr", "Cr"], "cartesian_positions_angstrom": [[-1.88, 2.658, -13.286], [-1.907, 0.474, -13.287], [-8.188, 2.608, -12.918], [-8.184, 0.423, -12.92], [-10.557, 3.696, -12.285], [-5.821, 1.517, -12.288], [-4.081, 3.751, -12.324], [-12.3, 1.566, -12.325], [-0.573, 3.745, -11.518], [-3.215, 1.567, -11.526], [-6.451, 3.684, -11.249], [-9.921, 1.502, -11.247], [-8.801, 3.674, -10.258], [-7.568, 1.496, -10.261], [-5.097, 1.479, -10.085], [-11.267, 3.655, -10.086], [-12.467, 1.346, -10.069], [-3.896, 3.521, -10.069], [-2.546, 2.93, -8.511], [-1.229, 0.751, -8.511], [-7.57, 2.898, -8.499], [-8.792, 0.714, -8.497], [-3.8, 0.715, -8.479], [-10.062, 2.92, -8.477], [-6.303, 0.744, -8.476], [-12.566, 2.894, -8.479], [-5.038, 2.903, -8.448], [-11.326, 0.717, -8.448], [-2.513, 1.463, -8.075], [-1.263, 3.644, -8.077], [-6.305, 3.637, -8.034], [-10.058, 1.452, -8.034], [-8.807, 3.631, -7.971], [-7.558, 1.455, -7.971], [-5.04, 1.449, -7.94], [-3.774, 3.632, -7.94], [-11.324, 3.625, -7.941], [-12.589, 1.45, -7.94], [-2.518, 1.453, -6.448], [-1.255, 3.635, -6.452], [-6.304, 3.637, -6.43], [-10.059, 1.453, -6.431], [-8.807, 3.633, -6.414], [-7.557, 1.455, -6.414], [-3.779, 3.637, -6.4], [-5.041, 1.457, -6.399], [0.009, 1.451, -6.401], [-11.319, 3.629, -6.401], [-1.259, 2.182, -5.934], [-2.51, 0.002, -5.927], [0.003, -0.006, -5.916], [-10.063, -0.001, -5.911], [-8.809, 2.182, -5.91], [-7.556, 4.364, -5.911], [-6.301, 2.183, -5.91], [-3.773, 2.18, -5.913], [-11.321, 2.176, -5.905], [-5.04, 0.001, -5.91], [-1.26, 2.181, -4.378], [-2.512, -0.0, -4.369], [0.003, 4.36, -4.37], [-10.065, 0.004, -4.367], [-5.04, -0.003, -4.365], [-8.814, 2.18, -4.364], [-7.554, -0.001, -4.366], [-6.302, 2.179, -4.364], [-11.325, 2.18, -4.361], [-3.779, 2.178, -4.365], [-3.775, 0.723, -3.859], [-5.042, 2.905, -3.855], [-1.254, 0.728, -3.86], [-2.517, 2.904, -3.86], [-11.325, 0.727, -3.854], [-0.001, 2.908, -3.859], [-8.81, 0.729, -3.852], [-10.069, 2.911, -3.853], [-6.297, 0.723, -3.853], [-7.556, 2.909, -3.852], [-3.777, 0.727, -2.313], [-5.036, 2.907, -2.313], [-1.259, 0.727, -2.313], [-2.518, 2.907, -2.313], [-11.33, 0.727, -2.313], [0.0, 2.907, -2.313], [-8.812, 0.727, -2.313], [-10.071, 2.907, -2.313], [-6.294, 0.727, -2.313], [-7.553, 2.907, -2.313], [-2.518, 1.454, -1.799], [-3.777, 3.634, -1.799], [0.0, 1.454, -1.799], [-1.259, 3.634, -1.799], [-10.071, 1.454, -1.799], [-11.33, 3.634, -1.799], [-7.553, 1.454, -1.799], [-8.812, 3.634, -1.799], [-5.036, 1.454, -1.799], [-6.294, 3.634, -1.799], [-2.518, 1.454, -0.257], [-3.777, 3.634, -0.257], [0.0, 1.454, -0.257], [-1.259, 3.634, -0.257], [-10.071, 1.454, -0.257], [-11.33, 3.634, -0.257], [-7.553, 1.454, -0.257], [-8.812, 3.634, -0.257], [-5.036, 1.454, -0.257], [-6.294, 3.634, -0.257], [-1.259, 2.18, 0.257], [-2.518, 4.361, 0.257], [-11.33, 2.18, 0.257], [0.0, 4.361, 0.257], [-8.812, 2.18, 0.257], [-10.071, 4.361, 0.257], [-6.294, 2.18, 0.257], [-7.553, 4.361, 0.257], [-3.777, 2.18, 0.257], [-5.036, 4.361, 0.257], [-1.259, 2.18, 1.799], [-2.518, 4.361, 1.799], [-11.33, 2.18, 1.799], [0.0, 4.361, 1.799], [-8.812, 2.18, 1.799], [-10.071, 4.361, 1.799], [-6.294, 2.18, 1.799], [-7.553, 4.361, 1.799], [-3.777, 2.18, 1.799], [-5.036, 4.361, 1.799], [0.0, 2.907, 2.313], [-1.259, 0.727, 2.313], [-10.071, 2.907, 2.313], [-11.33, 0.727, 2.313], [-7.553, 2.907, 2.313], [-8.812, 0.727, 2.313], [-5.036, 2.907, 2.313], [-6.294, 0.727, 2.313], [-2.518, 2.907, 2.313], [-3.777, 0.727, 2.313], [-0.003, 2.912, 3.842], [-1.27, 0.732, 3.846], [-10.065, 2.907, 3.846], [-11.332, 0.732, 3.843], [-7.548, 2.909, 3.865], [-8.812, 0.722, 3.856], [-5.042, 2.902, 3.872], [-6.294, 0.725, 3.872], [-2.523, 2.912, 3.856], [-3.791, 0.724, 3.866], [-0.01, 1.46, 4.348], [-11.324, 3.639, 4.344], [-10.067, 1.453, 4.36], [-1.264, 3.637, 4.357], [-8.808, 3.631, 4.372], [-2.531, 1.457, 4.363], [-3.789, 3.632, 4.382], [-7.551, 1.455, 4.375], [-5.044, 1.45, 4.403], [-6.292, 3.631, 4.393], [-0.004, 1.445, 5.878], [-11.323, 3.629, 5.874], [-10.067, 1.448, 5.896], [-1.267, 3.629, 5.893], [-8.81, 3.634, 5.916], [-2.523, 1.452, 5.908], [-3.786, 3.627, 5.942], [-7.548, 1.45, 5.935], [-5.042, 1.449, 5.98], [-6.293, 3.635, 5.969], [-11.333, 2.177, 6.363], [-12.587, -0.01, 6.362], [-8.811, 2.179, 6.407], [-1.26, 2.174, 6.41], [-2.523, 4.36, 6.406], [-10.072, 4.356, 6.417], [-7.562, 4.359, 6.44], [-3.769, 2.174, 6.444], [-6.301, 2.181, 6.491], [-5.035, 4.355, 6.496], [-11.334, 2.187, 7.88], [-12.582, 0.002, 7.879], [-8.82, 2.182, 7.957], [-2.507, 0.004, 7.956], [-1.249, 2.181, 8.0], [-10.086, 0.003, 8.006], [-3.762, 2.183, 8.008], [-7.57, 0.007, 8.007], [-6.297, 2.162, 8.157], [-5.03, 4.343, 8.16], [-11.35, 0.745, 8.399], [-12.572, 2.921, 8.4], [-10.094, 2.893, 8.438], [-1.231, 0.711, 8.436], [-8.842, 0.751, 8.486], [-2.492, 2.934, 8.483], [-7.597, 2.922, 8.536], [-3.732, 0.739, 8.54], [-4.983, 2.866, 8.574], [-6.345, 0.684, 8.571], [-11.373, 2.144, 10.011], [-12.545, 4.326, 10.011], [-9.066, 2.114, 10.181], [-2.258, 4.294, 10.181], [-7.774, 4.352, 10.288], [-3.558, 2.172, 10.285], [-1.077, 2.148, 11.207], [-10.257, 4.327, 11.204], [-4.31, 4.328, 11.342], [-6.999, 2.148, 11.329], [-11.058, 2.146, 12.204], [-0.286, 4.327, 12.206], [-6.529, 4.325, 12.255], [-4.783, 2.144, 12.255], [-2.535, 1.038, 12.99], [-8.786, 3.214, 12.973], [-8.775, 1.077, 12.974], [-2.548, 3.253, 12.992], [-4.851, 4.332, 13.844], [-11.17, 4.335, 13.698], [-6.442, 2.153, 13.831], [-0.182, 2.153, 13.71], [-4.063, 2.147, 14.666], [-10.419, 2.153, 14.616], [-0.947, 4.331, 14.634], [-7.221, 4.33, 14.646], [-3.285, 4.326, 15.53], [-9.594, 4.333, 15.423], [-1.733, 2.151, 15.514], [-8.036, 2.148, 15.439], [-11.993, 3.237, 16.269], [-5.628, 3.244, 16.287], [-11.995, 1.07, 16.267], [-5.631, 1.053, 16.29], [-1.73, 4.326, 17.131], [-8.038, 4.333, 17.032], [-3.289, 2.141, 17.135], [-9.603, 2.155, 17.027], [-0.965, 2.144, 17.997], [-7.192, 2.155, 17.861], [-10.438, 4.337, 17.856], [-4.065, 4.322, 18.002], [-0.159, 4.324, 18.888], [-6.449, 4.339, 18.743], [-11.175, 2.16, 18.732], [-4.875, 2.143, 18.903]]}}], "notes_on_the_results": {"notes": ["the search could add or remove atoms at the chemical potentials given, as if from a reservoir, and the interface energy includes what that gained; had the two crystals been their only source, with pure elements left over, the same cells would give 3.89 J/m², or less if those elements reacted in turn"]}, "run_times": ["structure search with the learned potential PET-MAD, 4 runs (167 to 244 atoms): 1,283 to 1,854 s each on 16 vCPUs (AMD EPYC).", "r²SCAN relaxation in our DFT code, 4 runs (167 to 244 atoms): 238 to 1,128 s each on 16 vCPUs (AMD EPYC, Intel Xeon).", "r²SCAN single point in our DFT code (207 atoms): 1,388 s on 16 vCPUs (AMD EPYC).", "r²SCAN single point in our DFT code, 3 runs (167 to 244 atoms): 144 to 308 s each on 16 vCPUs (AMD EPYC, Intel Xeon)."]}